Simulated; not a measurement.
{"formula": "NiIrGaAl", "space_group": "P4mm", "property": "relaxed structure and formation energy", "method": {"name": "r²SCAN", "program": "our DFT code", "known_error": "On alloys and other crystals with few anions or none in our tests, it missed measured formation enthalpies by 0.05 eV per atom and volumes by 1.5% on average. Its competing phases and elements may have used any of our builds. Put on one zero, their energies agreed within 0.13 meV per atom in nine of ten, but about one magnetic run in fifty ended in another state."}, "notes": ["A learned potential took the relaxation's first steps, and DFT finished it. No distortion of lower symmetry was looked for, except any that an order of spins or orbitals brings, so the crystal may be unstable against one.", "The values with spin–orbit coupling rest on a further run, with no atom moved. All the others leave it out. In our tests on six compounds, our DFT code and VASP differed by 0.01 eV per atom on average in the coupling's effect on the formation energy.", "The hull is built from a list of measured and predicted phases of these elements, in the same method. Most of those were relaxed by a learned potential and then loosely by DFT, which in a few left the potential's cell as it was.", "In our tests the cohesive energies of 22 transition metals missed by 0.4 eV per atom on average, and a compound carries its elements' errors in proportion.", "The states at the Fermi level are averaged over about 0.1 eV.", "Our list of phases has no other structure of this formula, so none was compared."], "values": {"formation_energy_eV_per_atom": -0.619, "energy_above_hull_meV_per_atom": 101, "cohesive_energy_eV_per_atom": 5.17, "band_gap_eV": 0.0, "states_at_fermi_level_per_eV_per_atom": 0.35, "unenhanced_sommerfeld_coefficient_mJ_per_K2_per_mol_of_atoms": 0.84, "density_g_per_cm3": 11.31, "volume_Å3_per_atom": 12.76, "magnetic_order": "none", "formation_energy_with_spin_orbit_eV_per_atom": -0.603, "band_gap_with_spin_orbit_eV": 0.0, "states_at_fermi_level_with_spin_orbit_per_eV_per_atom": 0.37, "dimensions_of_bonding": 3, "is_polar": true, "nearest_neighbours_Å": {"Ni–Ga": 2.48, "Ni–Al": 2.51, "Ir–Al": 2.57}, "neighbours": {"Ni": "4 Ga at 2.48 Å, 4 Al at 2.51 Å, 2 Ir at 2.93 and 2.97 Å and 4 Ni at 2.94 Å", "Ir": "4 Al at 2.57 Å, 4 Ga at 2.63 Å, 2 Ni at 2.93 and 2.97 Å and 4 Ir at 2.94 Å", "Ga": "4 Ni at 2.48 Å, 4 Ir at 2.63 Å, 1 Al at 2.77 Å and 4 Ga at 2.94 Å", "Al": "4 Ni at 2.51 Å, 4 Ir at 2.57 Å, 1 Ga at 2.77 Å and 4 Al at 2.94 Å"}, "lowest_mixture_of_other_formulas": [{"formula": "IrAl", "space_group": "Pm-3m", "share_of_atoms": 0.5, "formation_energy_eV_per_atom": -1.037, "structure_is_from": "the Materials Project"}, {"formula": "NiGa", "space_group": "P6/mmm", "share_of_atoms": 0.5, "formation_energy_eV_per_atom": -0.402, "structure_is_by_analogy": true}], "energy_above_that_mixture_meV_per_atom": 101}, "structure": {"cell": {"a": 2.942, "c": 5.898}, "sites": [["Ni", "1a", 0, 0, 0], ["Ir", "1a", 0, 0, 0.4962], ["Ga", "1b", 0.5, 0.5, 0.7695], ["Al", "1b", 0.5, 0.5, 0.2389]], "relaxed_in": "r²SCAN", "before_relaxation": {"source": "a calculated one from the Alexandria database", "space_group": "P4mm", "cell": {"a": 2.96, "c": 6.01}, "sites": [["Ni", "1a", 0, 0, 0], ["Ir", "1a", 0, 0, 0.4935], ["Ga", "1b", 0.5, 0.5, 0.7672], ["Al", "1b", 0.5, 0.5, 0.238]]}}, "notes_on_the_results": {"notes": ["The formation energy is relative to ferromagnetic fcc Ni, fcc Ir, α-Ga and fcc Al.", "The NiGa in the mixture lies 41 meV per atom below a measured form, which is in space group Pm-3m (COD 1523760).", "No lower state came from starting with parallel or opposed spins."]}, "run_times": {"relaxation_and_ground_state": ["The learned potential PET-OMat, first guess at the structure, which DFT may not use (4 atoms): 9 s on 4 vCPUs (AMD EPYC).", "Our DFT code, r²SCAN single point, 9 runs: from 7 s (4 atoms, 576 k-points, light settings) to 34 s (8 atoms, 288 k-points, spin-polarised, light settings) on 4 vCPUs (Intel Xeon), summing to 2.5 min.", "Our DFT code, r²SCAN relaxation (4 atoms, 810 k-points, 6 steps): 10 s on 4 vCPUs (Intel Xeon).", "Our DFT code, r²SCAN relaxation (4 atoms, 4,046 k-points, 7 steps): 15 s on 16 vCPUs (AMD EPYC).", "Our DFT code, r²SCAN single point with band energies (4 atoms, 968 k-points, bands at 364 k-points): 17 s on 4 vCPUs (Intel Xeon).", "Our DFT code, r²SCAN single point with density of states (4 atoms, 2,744 k-points): 24 s on 4 vCPUs (Intel Xeon).", "Our DFT code, r²SCAN+SOC single point with density of states (4 atoms, 2,744 k-points): 16 s on 16 vCPUs (AMD EPYC).", "Together these used 22 vCPU-minutes."]}}